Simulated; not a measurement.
{"formula": "V6PtGa", "space_group": "Amm2", "property": "magnetic ground state among collinear orders", "method": {"name": "r²SCAN", "program": "dft", "known_error": "On metals of V to Ni other than oxides and halides in our tests, it told rightly whether a magnet has a net moment or is an antiferromagnet in 82 of 96, made strong magnets' net moments 14% too large on average, and gave moments to 13 of 22 that have no magnetic order. Its competing phases and elements may have used any of our builds. Put on one zero, their energies agreed within 0.13 meV per atom in nine of ten, but about one magnetic run in fifty ended in another state."}, "notes": ["The moments are spins alone, and a site's is that within a sphere whose radius is about 0.4 of its atom's shortest bond.", "A label such as V3 counts that element's sites, in the structure's order.", "The values with spin–orbit coupling rest on a further run, with no atom moved and the spins started along c. All the others leave it out.", "The polarisation is averaged over about 0.1 eV.", "Moments that are too large can reverse the polarisation's sign, as they do in iron.", "In our tests r²SCAN made most magnetic metals' net moments too large, a few by over half. A weak moment can be several times too large, and even a large one may not be real."], "caution": "Some of these results are doubtful; see the notes after them.", "values": {"magnetic_order": "ferrimagnetic", "kind_of_order_is_decided_in_this_method": true, "net_moment_μB_per_formula_unit": 0.05, "magnetisation_T": 0.006, "site_moments_μB": {"V3": [1.01, -0.97], "V4": [0.34, -0.29]}, "spin_polarisation_at_fermi_level_percent": 3, "with_spin_orbit": {"sizes_of_spin_moments_μB": {"V": {"from": 0.01, "to": 0.99}}}, "without_it_on_the_same_k_points": {"sizes_of_spin_moments_μB": {"V": {"from": 0.01, "to": 1.01}}}, "list_of_orders": [{"order": "the ground state's order (spins opposed in all of the V4–V4 pairs at 2.86 Å, none of the V3–V3 pairs at 4.30 Å and all at 4.34 Å)", "energy_meV_per_magnetic_atom": -8.6}, {"order": "spins opposed in all of the V1–V3 pairs at 2.58 Å, all at 2.65 Å, all of the V3–V3 pairs at 4.30 Å and none at 4.34 Å (0.3 to 0.6 μB on only half of the V)", "energy_meV_per_magnetic_atom": -0.3}, {"order": "spins opposed in all of the V2–V4 pairs at 2.50 Å, all of the V1–V3 pairs at 2.58 Å, all at 2.65 Å, none of the V4–V4 pairs at 2.86 Å, none of the V3–V3 pairs at 4.30 Å and none at 4.34 Å", "energy_meV_per_magnetic_atom": 0}]}, "structure": {"cell": {"a": 4.269, "b": 5.884, "c": 8.715}, "sites": [["V", "2a", 0, 0, 0], ["V", "2b", 0.5, 0, 0.2575], ["V", "4d", 0, 0.2484, 0.2457], ["V", "4e", 0.5, 0.2435, 0.0217], ["Pt", "2a", 0, 0, 0.4921], ["Ga", "2b", 0.5, 0, 0.7783]], "relaxed_in": "r²SCAN", "starting_structure": "a calculated one from the Alexandria database"}, "ground_state": {"method": "r²SCAN", "program": "dft", "energy_above_hull_meV_per_atom": 99}, "notes_on_the_results": {"notes": ["By their coarse meshes of k-points, the list's energies can be several meV off.", "Another structure of this formula, one from OQMD in space group Pm-3, lies 90 meV per atom below the crystal.", "Spins are opposed in all of the V3–V3 pairs at 2.92 Å and in all at 2.96 Å.", "This is the lowest state found from 35 collinear starts. The list's distances and energies, per magnetic atom, are from rougher runs with fewer k-points, on the structure relaxed from parallel spins. With the two compared states relaxed and with the full k-points, this state lies 13.5 meV per magnetic atom below the state that parallel spins led to. Some spins of a parallel start turned over by themselves, so there is no relaxed parallel state to compare with. The list leaves out further states, from 0.0 up. The atoms that count as magnetic here are 1/3 of the V."]}}